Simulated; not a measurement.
{"formula": "NiPt3", "space_group": "P4/mmm", "property": "Raman spectrum", "method": {"name": "harmonic modes at Γ, from force constants by displacements in r²SCAN", "program": "The DFT code, with our own scripts for the modes and their symmetries", "known_error": "In our tests on 8 metals, half of 23 measured Raman lines were met within 2.1%, but three were 13 to 15% off."}, "notes": ["The lines' areas aren't calculated.", "Scattering by magnons is left out.", "The k-points can move a metal's low modes far: in our tests a denser mesh raised one by half in one metal, and made a large imaginary one real in another.", "The values leave out spin–orbit coupling.", "The remaining notes are on the crystal's structure and ground state.", "r²SCAN can give a metal moments that are too large, or that the real one lacks, and can choose the wrong order."], "caution": "Some of these results are doubtful; see the notes after them.", "values": {"lines_allowed_by_symmetry": 2, "strongest_line_cm-1": null, "strongest_line_percent_of_area": null, "strongest_line_efficiency_1e-9_per_cm_per_sr": null, "total_efficiency_1e-9_per_cm_per_sr": null, "lines": [{"frequency_cm-1": 79, "symmetry": "Eg", "kinetic_energy_and_motion": "Pt 100%"}, {"frequency_cm-1": 135, "symmetry": "A1g", "kinetic_energy_and_motion": "Pt 100%"}], "optical_modes_by_where_symmetry_allows_them": {"Raman": "A1g + Eg", "infrared": "2A2u + 2Eu"}}, "structure": {"cell": {"a": 2.744, "c": 7.564}, "sites": [["Ni", "1a", 0, 0, 0], ["Pt", "1b", 0, 0, 0.5], ["Pt", "2h", 0.5, 0.5, 0.2284]], "relaxed_in": "r²SCAN", "starting_structure": "a calculated one from the Alexandria database"}, "ground_state": {"method": "r²SCAN", "program": "dft", "energy_above_hull_meV_per_atom": 3, "magnetic_order": "ferromagnetic"}, "notes_on_the_results": {"notes": ["In r²SCAN the crystal has no gap, so any laser would be in resonance.", "A separate calculation of its harmonic spectrum, by frozen waves, found no imaginary mode at its own wavevectors."]}, "run_times": {"this_property": ["r²SCAN finite-difference Γ-point phonons with their ground state (4 atoms, 3,468 k-points, spin-polarised): 4.3 min on 16 vCPUs (AMD EPYC)."]}}